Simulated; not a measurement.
{"formula": "C11H17NO2", "space_group": "P2_1", "property": "effective masses", "method": {"name": "r²SCAN+rVV10 without spin–orbit coupling or phonons, as the bare bands' conductivity masses, averaged over each edge's carriers at 300 K", "program": "The DFT code and BoltzTraP2 26.3.1"}, "notes": ["A carrier's mass is the harmonic mean over directions.", "The distance to the next band is the least at one k-point, among the states within 0.1 eV of the edge.", "Values are capped at 50 mₑ. A heavier mass is only rough, and the interpolation's noise can make it far too light.", "Coordinates of k are in the reciprocal axes of the conventional cell.", "The remaining notes are on the crystal's structure and ground state.", "In a crystal of molecules, the gap in r²SCAN+rVV10 was typically 35 to 45% narrower than by G₀W₀ in our tests."], "caution": "Some of these results are doubtful; see the notes after them.", "structure": {"cell": {"a": 7.904, "b": 5.297, "c": 12.009, "beta": 94.8}, "sites": [["C", "2a", -0.0035, 0, 0.3888], ["C", "2a", 0.1088, 0.868, 0.3097], ["C", "2a", 0.1376, 0.6731, 0.957], ["C", "2a", 0.1867, 0.4171, 0.6313], ["C", "2a", 0.173, 0.8694, 0.8854], ["C", "2a", 0.2108, 0.6694, 0.0663], ["C", "2a", 0.2824, 0.0615, 0.9246], ["C", "2a", 0.2816, 0.9988, 0.306], ["C", "2a", 0.3192, 0.8627, 0.1066], ["C", "2a", 0.3546, 0.0582, 0.0342], ["C", "2a", 0.3941, 0.8664, 0.2257], ["H", "2a", 0.0042, 0.2045, 0.3769], ["H", "2a", 0.0434, 0.9595, 0.4754], ["H", "2a", 0.0458, 0.8737, 0.225], ["H", "2a", 0.0512, 0.5226, 0.9292], ["H", "2a", 0.1131, 0.8763, 0.8007], ["H", "2a", 0.1782, 0.586, 0.4113], ["H", "2a", 0.1948, 0.2099, 0.6321], ["H", "2a", 0.182, 0.5159, 0.1214], ["H", "2a", 0.2376, 0.4854, 0.7134], ["H", "2a", 0.2568, 0.1917, 0.276], ["H", "2a", 0.311, 0.2161, 0.8702], ["H", "2a", 0.3344, 0.1742, 0.4577], ["H", "2a", 0.3485, 0.8678, 0.4656], ["H", "2a", 0.4095, 0.516, 0.5699], ["H", "2a", 0.4207, 0.6741, 0.2559], ["H", "2a", 0.4404, 0.2088, 0.0634], ["H", "2a", 0.4859, 0.4694, 0.77], ["O", "2a", 0.1268, 0.6059, 0.3349], ["O", "2a", 0.2832, 0.5182, 0.5463], ["N", "2a", 0.3754, 0.019, 0.4176]], "relaxed_in": "r²SCAN+rVV10", "starting_structure": "a measured one from the Crystallography Open Database"}, "values": {"electron_mass_mₑ": 2.1, "electron_masses_by_direction_mₑ": {"along b": 0.85, "along a": 3.5, "normal to the ab plane": "over 50"}, "electron_density_of_states_mass_mₑ": 3.2, "effective_density_of_conduction_states_at_300_K_per_cm3": 1.4e+20, "conduction_bottom_at": "zone-boundary point k = (0, 0, 0.5)", "distance_to_the_next_conduction_band_eV": 0.11, "hole_mass_mₑ": 5.4, "hole_masses_by_direction_mₑ": {"along a": 2.7, "along b": 9.3, "normal to the ab plane": 14}, "hole_density_of_states_mass_mₑ": 5.7, "effective_density_of_valence_states_at_300_K_per_cm3": 3.4e+20, "valence_top_at": "zone-boundary point k = (0.5, 0, −0.5)", "distance_to_the_next_valence_band_eV": 0.0}, "ground_state": {"method": "r²SCAN+rVV10", "program": "dft", "energy_above_hull_meV_per_atom": 129, "magnetic_order": "none"}, "notes_on_the_results": {"notes": ["Electrons, whose edge lies at the zone-boundary point k = (0, 0, 0.5): 0.85 mₑ along b, 3.50 along a and 690 normal to the ab plane, with a harmonic mean of 2.05. Their density-of-states mass, with all bands and valleys, is 3.18 mₑ. At the edge's own wavevector, the next band lies 0.29 eV higher. Among the states within 0.1 eV of the edge, that vertical distance falls to about 0.11 eV.", "HSE06 puts the valence top at zone-boundary point k = (0.5, 0.5, −0.5), so the holes' masses may differ from these."], "on_the_method": {"known_error": "We have no test on crystals of molecules or on bands as narrow as its holes', whose masses depend strongly on the functional, and whose real carriers often hop as small polarons."}}, "run_times": {"this_property": ["r²SCAN+rVV10 single point with band energies, 5 runs (62 atoms, 24 k-points): from 31 s (bands at 277 k-points) to 97 s (bands at 320 k-points) on 16 vCPUs, summing to 5.1 min.", "BoltzTraP2, band interpolation and Boltzmann transport (62 atoms, 7 bands, 530 irreducible k-points): 4 s on 4 vCPUs (AMD EPYC).", "Together these used 82 vCPU-minutes."]}}